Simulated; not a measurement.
{"title": "The residual resistivity of amorphous Al3Zr", "composition, at.%": {"Al": 75.0, "Zr": 25.0}, "the perfect crystal": "Al3Zr (D023), I4/mmm (139)", "series": ["The residual resistivity of amorphous Zr–Al", "The residual resistivity of Al3Zr (D023) as it loses its order", "The residual resistivity of amorphous aluminides"], "method": "The Kubo–Greenwood formula, summed by our own script on the levels and velocities of plane-wave PAW DFT in VASP 6.6.1, in r²SCAN, PBEsol and LDA, all on structures that PBEsol relaxed at 400 eV on 2×2×2 k-points. Each method has one self-consistent run on each cell, on 8 other inequivalent k-points, at 400 eV, with a Gaussian smearing of 0.1 eV and the PBE PAW datasets Al and Zr_sv. The runs have no spin, and no moments were tried. A periodic cell conducts perfectly by itself, so each one's conductivity, as a mean over directions, was summed with an added scattering rate η of 0.1 to 0.5 eV (a Lorentzian's half width), and fitted to 1/(ρ + aη) + cη. The result is the cells' mean ρ, and the extrapolation is our own. The atoms are at rest, so it leaves out phonons, as well as grain boundaries, surfaces, spin–orbit coupling and localisation beyond the cell.", "structures found by": "Three glasses of 140 atoms in a cube were quenched on the learned potential PET-MAD-XS, which has no spin, with every mass set to 40 u. Each random packing was held at 3200 K for 4 ps, cooled to 960 K at a fixed volume, in 20 ps, and then further at zero pressure. The learned potential PET-MAD relaxed its atoms, and PBEsol then relaxed those and its volume. That is a far faster quench than any real one, and a deposited film may be less dense, differently ordered, partly crystalline or of several phases.", "our tests": "We haven't tested the size of the glass's cell, or the speed of its quench.", "lab check": "This method missed its lab check on glasses. r²SCAN (or PBEsol, for one with moments) was off by a factor of 1.5 on average, where our limit for passing is 1.35, against the measured resistivities of 14 amorphous alloys of transition metals with Si, Al or N. It was too low for 12 of them, and sevenfold too low for the richest in Si. It also put two of Ti with Si in the wrong order, among three pairs that differ only in composition. All were of two elements, only one had N, and none had Cu, Ru, Rh, Ir, B, C, O or two transition metals.", "results": {"r²SCAN": {"the residual resistivity, in µΩ·cm": 165, "the same from each cell alone, µΩ·cm": [161, 169, 166], "the same from η of 0.2 to 0.6 eV, µΩ·cm": 164, "states at the Fermi level, per eV and atom": 0.43, "the perfect crystal's states there": 0.24, "energy over the perfect crystal, eV per atom": 0.251}, "PBEsol": {"the residual resistivity, in µΩ·cm": 162, "the same from each cell alone, µΩ·cm": [160, 164, 161], "the same from η of 0.2 to 0.6 eV, µΩ·cm": 160, "states at the Fermi level, per eV and atom": 0.47, "the perfect crystal's states there": 0.26, "energy over the perfect crystal, eV per atom": 0.249}, "LDA": {"the residual resistivity, in µΩ·cm": 161, "the same from each cell alone, µΩ·cm": [160, 164, 160], "the same from η of 0.2 to 0.6 eV, µΩ·cm": 160, "states at the Fermi level, per eV and atom": 0.47, "the perfect crystal's states there": 0.26, "energy over the perfect crystal, eV per atom": 0.255}}, "the methods' range, as % of their mean": 2, "each element's rough share of the states at the Fermi level within the atoms' spheres, in r²SCAN, %": {"Al": 26, "Zr": 74}, "the relaxed cells, in PBEsol": {"density, g/cm³": 4.01, "the perfect crystal's density, g/cm³": 4.19, "swelling over the perfect crystal with as many atoms, % by volume (unsure by 0.5 points or more)": 4.4, "shortest and typical distance from an atom of the first element to the nearest of the second, Å": {"Zr–Zr": [3.03, 3.31], "Zr–Al": [2.67, 2.79], "Al–Al": [2.48, 2.61]}}, "the first cell": {"vectors, Å": [[13.559, 0.0, 0.0], [0.0, 13.559, 0.0], [0.0, 0.0, 13.559]], "atoms, Å": [["Al", 0.2, 13.11, 8.09], ["Al", 7.29, 5.57, 5.68], ["Al", 3.86, 0.53, 8.95], ["Al", 5.99, 7.46, 2.41], ["Al", 1.94, 4.79, 6.68], ["Al", 9.91, 2.53, 6.42], ["Al", 2.99, 7.14, 12.27], ["Al", 4.59, 4.82, 12.42], ["Al", 8.24, 2.55, 12.81], ["Al", 2.76, 11.79, 4.51], ["Al", 1.33, 6.96, 4.96], ["Al", 8.56, 8.99, 6.42], ["Al", 4.04, 3.13, 5.8], ["Al", 1.07, 2.76, 1.97], ["Al", 0.15, 3.48, 8.31], ["Al", 3.03, 3.1, 8.3], ["Al", 4.88, 11.1, 6.18], ["Al", 13.49, 1.3, 4.08], ["Al", 8.54, 7.19, 4.16], ["Al", 10.86, 8.02, 5.48], ["Al", 11.08, 7.21, 11.02], ["Al", 2.41, 3.83, 3.87], ["Al", 9.83, 6.42, 7.27], ["Al", 12.44, 12.84, 10.19], ["Al", 9.59, 4.29, 1.3], ["Al", 9.95, 11.3, 10.69], ["Al", 4.78, 10.04, 3.51], ["Al", 5.15, 2.1, 3.58], ["Al", 10.86, 4.18, 8.32], ["Al", 5.24, 11.89, 12.98], ["Al", 10.62, 6.67, 0.06], ["Al", 8.36, 6.78, 1.37], ["Al", 12.64, 5.61, 9.64], ["Al", 0.09, 3.7, 11.15], ["Al", 12.69, 10.2, 3.38], ["Al", 12.06, 5.48, 1.9], ["Al", 8.77, 7.93, 12.18], ["Al", 8.24, 1.38, 8.17], ["Al", 1.98, 4.71, 13.1], ["Al", 4.58, 7.91, 7.99], ["Al", 0.18, 10.74, 11.46], ["Al", 9.29, 2.18, 3.84], ["Al", 6.33, 4.75, 1.07], ["Al", 8.15, 9.4, 0.75], ["Al", 5.56, 2.35, 12.88], ["Al", 11.24, 11.49, 1.55], ["Al", 10.72, 2.14, 0.13], ["Al", 11.98, 8.08, 8.21], ["Al", 12.93, 3.55, 0.21], ["Al", 7.03, 7.73, 10.33], ["Al", 0.76, 12.42, 2.86], ["Al", 5.28, 9.6, 0.63], ["Al", 0.95, 13.05, 12.43], ["Al", 6.3, 4.12, 10.16], ["Al", 4.01, 6.14, 1.17], ["Al", 8.01, 4.2, 7.83], ["Al", 11.8, 12.31, 12.72], ["Al", 9.21, 11.71, 13.43], ["Al", 11.66, 2.05, 9.66], ["Al", 7.62, 9.49, 3.35], ["Al", 9.08, 5.8, 9.89], ["Al", 2.48, 12.27, 7.15], ["Al", 2.2, 0.44, 0.97], ["Al", 4.79, 6.32, 10.21], ["Al", 3.69, 2.9, 10.85], ["Al", 0.24, 7.81, 10.31], ["Al", 2.68, 8.33, 9.93], ["Al", 7.21, 7.16, 7.83], ["Al", 1.62, 2.15, 12.75], ["Al", 9.17, 11.6, 3.26], ["Al", 2.69, 8.72, 1.03], ["Al", 4.98, 12.83, 3.7], ["Al", 5.68, 2.29, 7.96], ["Al", 13.37, 9.09, 6.12], ["Al", 12.61, 7.18, 3.8], ["Al", 3.69, 10.48, 8.68], ["Al", 7.32, 13.53, 12.99], ["Al", 3.68, 6.64, 5.94], ["Al", 11.57, 2.73, 2.75], ["Al", 5.02, 9.15, 10.79], ["Al", 8.11, 5.27, 12.49], ["Al", 7.8, 4.49, 3.32], ["Al", 11.42, 13.24, 3.73], ["Al", 1.68, 9.71, 3.29], ["Al", 10.76, 10.72, 5.08], ["Al", 8.81, 11.33, 7.67], ["Al", 12.99, 8.04, 1.32], ["Al", 7.35, 0.28, 3.88], ["Al", 12.58, 1.38, 12.0], ["Al", 4.82, 0.49, 1.28], ["Al", 13.44, 4.66, 4.09], ["Al", 0.76, 8.56, 12.75], ["Al", 10.34, 13.41, 8.61], ["Al", 12.41, 3.17, 5.96], ["Al", 7.15, 2.13, 1.79], ["Al", 7.8, 12.46, 9.86], ["Al", 7.3, 11.32, 5.31], ["Al", 3.5, 7.63, 3.54], ["Al", 5.19, 11.99, 10.28], ["Al", 12.01, 0.62, 6.38], ["Al", 2.13, 12.3, 10.05], ["Al", 1.41, 7.43, 7.74], ["Al", 8.79, 3.04, 10.21], ["Al", 11.88, 9.69, 10.17], ["Al", 4.26, 0.52, 5.97], ["Zr", 3.63, 0.32, 11.98], ["Zr", 9.74, 0.56, 11.41], ["Zr", 9.42, 0.31, 1.67], ["Zr", 1.42, 5.94, 2.1], ["Zr", 6.36, 13.07, 7.5], ["Zr", 0.04, 11.96, 5.54], ["Zr", 11.12, 9.42, 12.92], ["Zr", 13.19, 6.09, 12.53], ["Zr", 5.92, 8.17, 5.32], ["Zr", 10.47, 4.97, 4.46], ["Zr", 2.08, 5.34, 9.87], ["Zr", 2.6, 0.88, 3.63], ["Zr", 7.09, 2.68, 5.55], ["Zr", 5.01, 5.08, 3.82], ["Zr", 6.77, 11.86, 1.76], ["Zr", 1.25, 1.47, 9.98], ["Zr", 6.49, 10.0, 8.38], ["Zr", 6.43, 1.24, 10.5], ["Zr", 12.76, 5.87, 6.73], ["Zr", 10.76, 4.21, 11.79], ["Zr", 12.83, 0.62, 1.25], ["Zr", 6.05, 7.23, 12.95], ["Zr", 9.34, 8.77, 9.28], ["Zr", 2.93, 10.35, 12.11], ["Zr", 9.38, 13.32, 5.77], ["Zr", 3.41, 11.57, 1.55], ["Zr", 3.76, 3.19, 1.25], ["Zr", 5.19, 5.05, 7.61], ["Zr", 11.57, 11.01, 7.74], ["Zr", 7.34, 10.31, 11.79], ["Zr", 2.74, 9.43, 6.02], ["Zr", 0.35, 10.79, 0.72], ["Zr", 0.8, 10.21, 8.67], ["Zr", 10.44, 8.63, 2.53], ["Zr", 1.42, 1.59, 6.45]]}, "run_times": ["melting and quenching, on the learned potential PET-MAD-XS, 3 runs (140 atoms): 1,192 to 1,215 s each on 4 vCPUs (AMD EPYC).", "relaxations with the learned potential PET-MAD, and not DFT, 4 runs (140 to 208 atoms): 41 to 58 s each on 4 vCPUs (AMD EPYC).", "PBEsol relaxation, in VASP, 4 runs (140 to 208 atoms): 794 to 1,675 s each on 32 vCPUs (AMD EPYC).", "r²SCAN single point with optical matrix elements, in VASP, 6 runs (140 to 208 atoms): 877 to 2,415 s each on 32 vCPUs (AMD EPYC).", "PBEsol single point with optical matrix elements, in VASP, 6 runs (140 to 208 atoms): 380 to 1,251 s each on 32 vCPUs (AMD EPYC, Intel Xeon).", "LDA single point with optical matrix elements, in VASP, 6 runs (140 to 208 atoms): 576 to 1,327 s each on 32 vCPUs (AMD EPYC)."]}